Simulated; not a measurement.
{"formula": "BaCaTaN3", "space_group": "Cmcm", "property": "band gap", "method": {"name": "HSE06, without phonons or spin–orbit coupling, but for the values that name the coupling", "program": "dft", "known_error": "In our tests on 150 semiconductors to which it gave 1 to 4 eV, HSE06 missed the measured gap by 0.3 eV on average, and was up to about 1 eV too narrow in ionic ones."}, "notes": ["HSE06's band edges were sought on its k-mesh, at points where the ground state's bands lie at or near their edges, and where its own levels pointed to a narrower gap. So a place that symmetry doesn't fix is usually taken from those bands, and is only rough.", "The change that spin–orbit coupling makes to the gap is from HSE06 made self-consistent with it.", "Coordinates of k are in the reciprocal axes of the conventional cell."], "structure": {"cell": {"a": 6.022, "b": 11.388, "c": 5.809}, "sites": [["Ba", "4c", 0, 0.2468, 0.25], ["Ca", "4c", 0, 0.9299, 0.25], ["Ta", "4c", 0, 0.5544, 0.25], ["N", "4c", 0, 0.7222, 0.25], ["N", "8e", 0.2766, 0, 0]], "relaxed_in": "r²SCAN", "starting_structure": "a calculated one from the Alexandria database"}, "values": {"band_gap_eV": 2.95, "gap_type": "indirect", "valence_top_at": "near k = (0.33, 1, 0)", "conduction_bottom_at": "zone-boundary point k = (0, 1, 0)", "least_direct_gap_eV": 3.02, "least_direct_gap_at": "zone-boundary point k = (0, 1, 0)", "band_gap_with_spin_orbit_eV": 2.96, "least_direct_gap_with_spin_orbit_eV": 3.01}, "ground_state": {"method": "r²SCAN", "program": "dft", "energy_above_hull_meV_per_atom": 8, "band_gap_eV": 2.36, "band_gap_with_spin_orbit_eV": 2.34, "magnetic_order": "none"}, "run_times": {"this_property": ["HSE06 single point with band energies, 2 runs (12 atoms): 14 s (3×3×3 k-mesh, bands at 1 k-point) and 22 s (48 k-points, bands at 7 k-points) on 16 vCPUs (AMD EPYC).", "HSE06+SOC single point with band energies (12 atoms, 3×3×3 k-mesh, bands at 1 k-point): 92 s on 16 vCPUs (AMD EPYC).", "Together these used 34 vCPU-minutes."]}}